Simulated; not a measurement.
{"film": "amorphous In₂O₃", "defect": "one added H", "method": "Plane-wave PAW DFT in VASP 6.6.1, with the potentials In_d, Ga_d_GW, Zn, O and H, at 450 eV, in a periodic amorphous cell of about 72 metal atoms, made self-consistent at the one k-point (¼, ¼, ¼). Each run begins with a rough one in PBEsol, which in a charged cell gives a BRMIX warning, as it starts from neutral atoms. Every run is a single point at a structure that r²SCAN relaxed in our DFT code, in a cell that a learned potential had quenched. A defect's structure is a minimum from a search about one site. It needn't be the lowest there, nor its charge the stable one. The cell has one defect for about 100 O, and a uniform background cancels any charge. Its O are matched to the perfect film's by the least movement, which also names any vacant site, and a distance from the defect is from the nearest of that site and its H. r²SCAN and LAK are meta-GGAs, and HSE06 is a screened hybrid. A quadrupole coupling, as NMR sees it, is C_Q = eQV_zz/h, where V_zz is the largest principal value in size of the electric field gradient at the nucleus, with the atoms at rest and no spin. η is that tensor's asymmetry, from 0 to 1, and near 1 the sign of C_Q means little. Q is 2.85783 for ²H, −25.58 for ¹⁷O, 772 for ¹¹⁵In, 107 for ⁷¹Ga and 122 for ⁶⁷Zn, in mb (Pyykkö, Mol. Phys. 116, 1328, 2018), the last good to 8%. The cores are frozen, so their polarisation is left out. The atoms described are any H, any hydroxyl's O, the nearest metal to any H on metal and, where electrons are trapped, the nearby metal or pair of metals whose spheres gain most s electrons in r²SCAN. Beside an H, those must also match the metals that hold the electrons in our DFT code. If that leaves no O or no metal, the most changed one is added, which is that within 4 Å whose 1s level the defect moves most, up or down. In, Ga and Zn count as bonded to O within 2.65, 2.35 and 2.5 Å, and to H within 2.45, 2.2 and 2.25, and H to O within 1.3.", "film's_making": "The film is modelled by 7 cubic, periodic and stoichiometric cells of 180 atoms, with no surface and no hydrogen of their own. A learned potential cooled each from a melt, at 30 K/ps from 1,900 to 700 K, at no pressure. Most compositions were cooled more slowly, but those like this one then tend to crystallise. 5 more of this film's cells were dropped for beginning to crystallise. r²SCAN relaxed the cells to zero pressure, though a cube keeps a shear stress of about 1 GPa, and aged them: it put a vacancy (neutral, and +2) or a proton at each O, or a hydride beside each metal atom, relaxed, undid that and relaxed again, and kept any form that was over 0.04 eV lower with no O–O or metal–metal bond. A wider search can still find lower ones. A sputtered or ALD film isn't made so, and its structure may differ.", "known_errors": "Against PySCF's r²SCAN with all electrons in 11 small molecules, the gradients at In, Ga and Zn were on average 10 to 12% too small with the usual potentials, and 2 to 4% with semicore ones, which free the next s and p shells. With either they were about 4% too small at O, and 3% too large at H. In four cells of amorphous InGaZnO₄, semicore potentials raised In's by 10%, Ga's by 9% and Zn's by 4%. No value here is corrected for that. In five defects' cells with the usual potentials, a cutoff of 600 eV or four k-points moved an element's in r²SCAN by under 1% on average. No larger cell was tried, and no second code has repeated a film.", "lab_check": "Against seven measured couplings of Zn, Ga and O in crystalline oxides and hydroxides, r²SCAN's median miss was 20%, which misses our bar of 15%, LAK's 20% and HSE06's 18%. r²SCAN's were 20 to 26% too small at three Ga, 43% at the one Zn, and up to 17% too large at three O. With semicore potentials, which we tried afterwards, its median miss was 18%. We found none at In or H, or in a film.", "series": "Quadrupole couplings: added H atoms in amorphous In₂O₃", "cell": {"name": "cell 1, site 115", "atoms_with_no_defect": "In72 O108", "side_Å": 13.46, "film's_density_g/cm³": 6.77}, "charge": "−1", "hydrogen_is": "H on metal", "atoms_within_4_Å_of_the_defect_or_described_below,_by_their_numbers_in_this_cell,_xyz_in_Å": "H 180: 0.00 0.00 0.00; In 6: 0.52 1.19 -1.38; In 43: 1.13 0.37 1.64; O 115: -0.63 -0.29 -2.42; O 174: 1.97 -1.43 0.79; O 148: -0.76 1.44 2.05; O 125: 1.67 2.02 0.45; In 50: -1.97 -1.44 -1.37; In 38: -2.21 1.67 0.61; O 108: -2.95 -0.13 -0.13; O 78: -0.68 2.87 -0.51; O 147: -1.60 -2.52 0.56; In 30: 0.19 -2.68 1.56; O 105: 0.04 -1.03 3.02; O 139: 2.68 0.84 -1.74; O 97: 1.97 -2.24 -2.28; In 19: 3.44 -1.15 -1.06; O 158: -0.01 2.30 -3.09; In 24: -1.53 0.19 3.66; In 15: -3.35 -1.55 1.48", "about_this_form": ["This form came from a search for H on metal, which usually isn't the lowest at this charge: in r²SCAN a hydroxyl beside a metal–metal bond is often lower.", "The film doesn't go back once this defect is undone, so its changes include a lasting rearrangement."], "nuclei": [{"nucleus": "²H of atom 180", "is": "an H on metal", "neighbours_(and_how_many_O_each_metal_has)": "In at 1.90 Å (5 O), In at 2.02 Å (5 O); nearest O at 2.52 and 2.56 Å", "C_Q_MHz": {"r²SCAN": 0.032, "LAK": 0.034, "HSE06": 0.034}, "η": {"r²SCAN": 0.9, "LAK": 0.9, "HSE06": 0.9}}, {"nucleus": "¹⁷O of atom 125", "is": "the most changed O within 4 Å", "neighbours_(and_how_many_O_each_metal_has)": "In at 2.07 Å (5 O), In at 2.10 Å (5 O), In at 2.15 Å (7 O), In at 2.31 Å (5 O)", "from_the_defect_Å": 2.66, "in_the_perfect_film": "In at 2.07 Å (5 O), In at 2.12 Å (5 O), In at 2.16 Å (6 O), In at 2.21 Å (5 O)", "moved_from_there_Å": 0.23, "in_the_perfect_film_in_r²SCAN": {"C_Q_MHz": -1.57, "η": 0.44}, "C_Q_MHz": {"r²SCAN": -2.39, "LAK": -2.26, "HSE06": -2.5}, "η": {"r²SCAN": 0.86, "LAK": 0.81, "HSE06": 0.87}}, {"nucleus": "¹¹⁵In of atom 6", "is": "the nearest metal to an H on metal", "neighbours": "O at 2.11, 2.15, 2.21, 2.25 and 2.31 Å; H at 1.90 Å; nearest metal In at 3.18 Å", "from_the_defect_Å": 1.9, "in_the_perfect_film": "O at 2.05, 2.09, 2.16, 2.21 and 2.21 Å; nearest metal In at 3.22 Å", "moved_from_there_Å": 0.23, "in_the_perfect_film_in_r²SCAN": {"C_Q_MHz": 157, "η": 0.99}, "C_Q_MHz": {"r²SCAN": -187, "LAK": -187, "HSE06": -197}, "η": {"r²SCAN": 0.65, "LAK": 0.63, "HSE06": 0.64}}], "other_atoms_within_4_Å": {"columns": "the atom (and its neighbours), its distance from the defect in Å, C_Q in MHz in the perfect film in r²SCAN, the same here in r²SCAN, LAK and HSE06, and η here in r²SCAN", "rows": ["In 43 (5 O and 1 H, was 5 O) 2.02 147 -111 -110 -117 0.48", "O 115 (In3) 2.52 4.96 3.98 3.65 4.26 0.28", "O 174 (In4, was In3) 2.56 3.47 3.75 3.46 4.00 0.11", "O 148 (In4) 2.62 -2.05 -2.25 -2.16 -2.36 0.23", "In 50 (5 O) 2.80 -229 336 334 353 0.60", "In 38 (6 O) 2.84 246 309 307 322 0.53", "O 108 (In3, was In4) 2.95 1.02 3.55 3.30 3.71 0.54", "O 78 (In4) 3.00 -1.75 -2.70 -2.65 -2.74 0.72", "O 147 (In4) 3.04 -1.59 -2.32 -2.11 -2.49 0.18", "In 30 (6 O) 3.11 -127 144 142 153 0.75", "O 105 (In4) 3.19 2.09 -2.46 -2.38 2.56 0.99", "O 139 (In4) 3.30 -1.04 -1.47 -1.46 -1.47 0.50", "O 97 (In3) 3.75 5.22 5.36 4.80 5.72 0.26", "In 19 (6 O, was 5 O) 3.78 267 129 127 138 0.49", "O 158 (In3) 3.85 2.26 2.39 2.22 2.48 0.32", "In 24 (5 O, was 6 O) 3.97 -259 -226 -225 -239 0.43", "In 15 (6 O) 3.98 -168 188 186 199 0.60"]}, "run_times": ["r²SCAN ground state, with core levels and field gradients, in VASP, 2 runs (180 to 181 atoms): 620 to 736 s each on 16 vCPUs (AMD EPYC, Intel Xeon).", "LAK ground state, with core levels and field gradients, in VASP (181 atoms): 1,122 s on 16 vCPUs (AMD EPYC).", "HSE06 ground state, with core levels and field gradients, in VASP (181 atoms): 3,159 s on 16 vCPUs (Intel Xeon)."]}